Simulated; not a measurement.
{"formula": "Y7AuSe5", "space_group": "Cmcm", "property": "relaxed structure and formation energy", "method": {"name": "r²SCAN+rVV10", "program": "dft"}, "notes": ["A learned potential took the relaxation's first steps, and DFT finished it. No distortion of lower symmetry was looked for, except any that an order of spins or orbitals brings, so the crystal may be unstable against one.", "The values with spin–orbit coupling rest on a further run, with no atom moved. All the others leave it out.", "The hull is built from a list of measured and predicted phases of these elements, in the same method. Most of those were relaxed by a learned potential and then loosely by DFT, which in a few left the potential's cell as it was.", "In our tests the cohesive energies of 22 transition metals missed by 0.4 eV per atom on average, and a compound carries its elements' errors in proportion.", "The states at the Fermi level are averaged over about 0.1 eV.", "A label such as Y1 counts that element's sites, in the structure's order.", "The formation energy is relative to hcp Y (ferromagnetic in r²SCAN+rVV10, unlike the real metal; the moments lower that metal by about 40 meV per Y atom), fcc Au and trigonal Se.", "Our list of phases has no other structure of this formula, so none was compared."], "structure": {"cell": {"a": 3.995, "b": 13.283, "c": 24.248}, "sites": [["Y", "4c", 0, 0.4661, 0.25], ["Y", "8f", 0, 0.0895, 0.6135], ["Y", "8f", 0, 0.1938, 0.1796], ["Y", "8f", 0, 0.3621, 0.5371], ["Au", "4c", 0, 0.8012, 0.25], ["Se", "4a", 0, 0, 0], ["Se", "8f", 0, 0.2773, 0.0714], ["Se", "8f", 0, 0.4477, 0.6426]], "relaxed_in": "r²SCAN+rVV10", "before_relaxation": {"source": "a calculated one from the Alexandria database", "space_group": "Cmcm", "cell": {"a": 4.044, "b": 13.343, "c": 24.384}, "sites": [["Y", "4c", 0, 0.464, 0.25], ["Y", "8f", 0, 0.0896, 0.613], ["Y", "8f", 0, 0.1931, 0.1789], ["Y", "8f", 0, 0.3622, 0.5375], ["Au", "4c", 0, 0.8001, 0.25], ["Se", "4a", 0, 0, 0], ["Se", "8f", 0, 0.277, 0.0711], ["Se", "8f", 0, 0.4483, 0.6432]]}}, "values": {"formation_energy_eV_per_atom": -1.734, "energy_above_hull_meV_per_atom": 14, "cohesive_energy_eV_per_atom": 5.41, "band_gap_eV": 0.0, "states_at_fermi_level_per_eV_per_atom": 0.53, "unenhanced_sommerfeld_coefficient_mJ_per_K2_per_mol_of_atoms": 1.26, "density_g_per_cm3": 6.27, "volume_Å3_per_atom": 24.75, "magnetic_order": "none", "formation_energy_with_spin_orbit_eV_per_atom": -1.739, "band_gap_with_spin_orbit_eV": 0.0, "states_at_fermi_level_with_spin_orbit_per_eV_per_atom": 0.53, "dimensions_of_bonding": 3, "is_polar": false, "nearest_neighbours_Å": {"Y–Se": 2.8, "Y–Au": 2.96}, "neighbours": {"Y1": "2 Se at 2.85 Å and 2 Au at 2.96 Å", "Y2": "5 Se (2 at 2.83, 2 at 2.86 and 1 at 3.00 Å) and 1 Au at 3.61 Å [YSe₅ square pyramid]", "Y3": "3 Se (1 at 2.85 and 2 at 2.89 Å), 2 Au at 2.99 Å and 1 Y at 3.42 Å", "Y4": "6 Se (1 at 2.80, 2 at 2.85 and 3 at 2.86 Å) [YSe₆ octahedron]", "Au": "8 Y (2 at 2.96, 4 at 2.99 and 2 at 3.61 Å)", "Se1": "6 Y (4 at 2.86 and 2 at 3.00 Å)", "Se2 and Se3": "6 Y at 2.80 to 2.89 Å"}, "shortest_distances_of_other_pairs_Å": {"Au–Au": 4.0}, "lowest_mixture_of_other_formulas": [{"formula": "Y6AuSe5", "space_group": "C2/m", "share_of_atoms": 0.923, "formation_energy_eV_per_atom": -1.894, "structure_is_from": "Alexandria"}, {"formula": "Y", "share_of_atoms": 0.077}], "energy_above_that_mixture_meV_per_atom": 14}, "notes_on_the_results": {"notes": ["Through its 2 to 6 Se, each Y shares edges with 0 to 12 Y, and corners with 6 to 10 Y (Y–Se–Y 85 to 180°). That count leaves out Au.", "No lower state came from starting with parallel or opposed spins."], "on_the_method": {"known_error": "On compounds with a large volume per atom in our tests, it missed measured formation enthalpies by 0.06 eV per atom and volumes by 1.7% on average. Its competing phases and elements may have used any of our builds. Put on one zero, their energies agreed within 0.13 meV per atom in nine of ten, but about one magnetic run in fifty ended in another state."}}, "run_times": {"relaxation_and_ground_state": ["The learned potential PET-MAD, first guess at the structure, which DFT may not use (26 atoms): 15 s on 4 vCPUs (AMD EPYC).", "r²SCAN+rVV10 single point, 14 runs: from 11 s (26 atoms, 48 k-points, light settings) to 2.2 min (52 atoms, 24 k-points, spin-polarised, light settings) on 16 vCPUs, summing to 12 min.", "r²SCAN+rVV10 relaxation (26 atoms, 54 k-points, 5 steps): 65 s on 16 vCPUs (Intel Xeon).", "r²SCAN+rVV10 single point with band energies (26 atoms, 80 k-points, bands at 90 k-points): 53 s on 16 vCPUs (Intel Xeon).", "r²SCAN+rVV10 single point with density of states (26 atoms, 54 k-points, 432-point k-mesh for the density of states): 40 s on 16 vCPUs (Intel Xeon).", "r²SCAN+rVV10+SOC single point with density of states (26 atoms, 54 k-points, 432-point k-mesh for the density of states): 4.8 min on 16 vCPUs (Intel Xeon).", "Together these used 5.2 vCPU-hours."]}}